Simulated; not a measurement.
{"formula": "Sc2GaAl3", "space_group": "Pmm2", "property": "plasma frequency and Fermi velocity", "method": {"name": "r²SCAN", "program": "The DFT code and BoltzTraP2 26.3.1", "known_error": "In our tests on 28 metals, its plasma frequencies missed the measured ones by 13% in the median and were mostly too high, most of all in the magnets Fe and FeSn, at 1.7 and 2.6 times the measured."}, "notes": ["BoltzTraP2 interpolated the bands from 318 irreducible k-points. The sums over the Fermi surface are at 300 K, without spin–orbit coupling. The plasma frequency is Drude's, unscreened. All electrons are taken to have one mean free path λ, which isn't calculated. Correlations that make electrons heavier are left out."], "values": {"plasma_frequency_eV": 4.55, "rms_fermi_velocity_1e5_m_per_s": 6.39, "resistivity_times_mean_free_path_1e-16_ohm_m2": 16.3, "lowest_plasma_frequency_eV": 3.64, "highest_plasma_frequency_eV": 5.96, "resistivity_times_mean_free_path_along_best_axis_1e-16_ohm_m2": 9.89, "resistivity_times_mean_free_path_along_worst_axis_1e-16_ohm_m2": 24.5}, "structure": {"cell": {"a": 3.195, "b": 4.406, "c": 7.653}, "sites": [["Sc", "1a", 0, 0, 0], ["Sc", "1b", 0, 0.5, 0.4982], ["Ga", "1c", 0.5, 0, 0.3329], ["Al", "1c", 0.5, 0, 0.6636], ["Al", "1d", 0.5, 0.5, 0.1676], ["Al", "1d", 0.5, 0.5, 0.8321]], "relaxed_in": "r²SCAN", "starting_structure": "a calculated one from the Alexandria database"}, "ground_state": {"method": "r²SCAN", "program": "dft", "energy_above_hull_meV_per_atom": 34, "magnetic_order": "none"}, "notes_on_the_results": {"notes": ["The plasma frequency is 5.96 eV along a, 3.66 along b and 3.64 along c, with a root mean square of 4.55. On their own k-mesh, these sums have 0.35 states per eV and atom at the Fermi level.", "The resistivity times λ is 9.89 × 10⁻¹⁶ Ω m² along a, 23.5 along c and 24.5 along b, with a harmonic mean of 16.3."]}, "run_times": {"this_property": ["r²SCAN single point with band energies (6 atoms, 420 k-points, bands at 135 k-points): 15 s on 4 vCPUs (AMD EPYC).", "r²SCAN single point with band energies, 2 runs (6 atoms, 420 k-points): 7 s (bands at 318 k-points) and 8 s (bands at 320 k-points) on 16 vCPUs (AMD EPYC).", "BoltzTraP2, band interpolation and Boltzmann transport, 2 runs (6 atoms, 5 bands): 7 s (135 irreducible k-points) and 8 s (318 irreducible k-points) on 4 vCPUs (AMD EPYC).", "Together these used 6.0 vCPU-minutes."]}}